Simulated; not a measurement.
{"material": "amorphous Al₂O₃", "defect": "Rh in place of Al", "method": "These results are calculated by density functional theory, in the hybrid HSE06 unless a key names another functional. The film is modelled by 6 periodic cells, with no surface, which were chosen from 8 for a low energy and a wide gap. First the learned potential PET-MAD-S 1.6 quenched them from the melt at about 60 K/ps, with springs to keep hot anions from pairing. r²SCAN then aged each by keeping whichever of over 100 local disturbances lowered it, and r²SCAN+rVV10 relaxed it to zero stress. Plain r²SCAN then relaxed its atoms once more. Each site is a random Al atom of a cell. The film only relaxes about the defect, and isn't melted or annealed with it, so an impurity that was there during growth may be bonded otherwise. Our plane-wave PAW DFT code relaxed each charge at fixed volume and spin, first in r²SCAN (500 eV) from distorted starts and from the neighbouring charges' structures, and then in HSE06 (450 eV) from the best of those, at the k-point (¼, ¼, ¼), with Γ too for the band edges. Spin–orbit coupling and zero-point motion are left out. Charged cells have Kumagai and Oba's correction, and vertical levels that of Gake et al., both in our own code, with the film's dielectric constants from perturbation theory in r²SCAN, at Γ in one to three of its cells.", "known_error": "In our tests, mostly on vacancies, H and main-group guests in oxides and nitrides, a site's thermodynamic level in HSE06 moved by 0.05 eV in VASP at the same structures (root mean square), by 0.2 in a cell four times as large, and by 0.2 with 60% more starts, which moved a mean of six sites by 0.1. Most hardly moved, and a few by 1 eV or more. Those starts moved HSE06's vertical levels by 0.4 eV, and formation energies in both HSE06 and r²SCAN by 0.2, apart from two sites in Si₃N₄. Where we compared them, HSE06's gaps of such cells lay from about 1.5 eV under measured ones (SiO₂ and AlN) to about 1 over (Nb₂O₅), so whether a level near an edge is in a real film's gap isn't settled.", "check_against_measurements": "In HSE06, eleven vertical levels in amorphous oxides were 0.9 eV from measured absorption, photoemission and detrapping energies (root mean square), which misses our bar of 0.6, though an absorption also has the attraction that these leave out. The error in a change was 1.2 eV, against 2.1 for predicting none. HSE06's thermodynamic levels in two silicate glasses failed against redox potentials in melts: under 80% of pairs were in order, and changes were worse than predicting none. A melt compensates each charge and these cells don't, and the errors follow the defect's charge, by about 1 eV for each unit.", "definitions": "A level is the Fermi level at which two relaxed charges are equal in energy, whatever barrier lies between them. A vertical level keeps the atoms of its first charge, and has no attraction between electron and hole. Each method's edges are its own highest filled and lowest empty levels of the same cell with nothing added. They can be tail states, and they and the film's own traps can lie on the miscoordinated atoms that a fast quench leaves. U is the level at which a charge gains an electron less that at which it loses one. It is given only at sites where every carrier is on or beside the defect, and the spin on the Rh changes in both steps with no bond between anions made or broken, so its mean needn't be the difference of the mean levels. A carrier counts as spread if under about half of it lies in a sphere of 15 atoms' volume. So small a cell can't hold a shallow, hydrogen-like state. A state with no unpaired electron is spin-restricted. Each method has its own state of each charge, which is the lowest that it found, except that one with a spread carrier has to be 0.7 eV lower to count, and one with a carrier trapped elsewhere 0.5 eV. Charges that weren't tried can be lower, as the film itself can trap further carriers. A bond is any contact within 0.45 Å of the covalent radii's sum that no third atom bridges at over 80°. Formation energies have the Fermi level at the method's own valence edge, and exchange atoms with fcc Rh and fcc Al. They leave out what the glass itself gained, where undoing the defect shows a gain. If the Rh held all the change, its formal valence would be the charge plus 3. An atom's spin or share is that in its Voronoi cell.", "charges_tried": ["+1", "0", "−1", "−2"], "site": "5 of 6", "place_angstrom": [8.54, 0.95, 3.16], "bonds_of_the_Al_that_was_there_in_r2scan": "O at 1.70, O at 1.72, O at 1.75, O at 1.80 Å", "the_host_cells_atoms_by_number_of_bonds_in_r2scan": {"Al": {"4": 24, "5": 18, "6": 2}, "O": {"2": 4, "3": 58, "4": 4}}, "structure_before_relaxing_made_from_the_r2scan_host": {"lattice_angstrom": [[10.76, 0.053, -0.124], [0.053, 10.451, 0.085], [-0.123, 0.085, 10.452]], "positions_angstrom": {"Al1": [5.57, 2.21, 2.63], "Al2": [6.56, 7.58, 10.44], "Al3": [8.26, 2.24, 7.97], "Al4": [1.29, 0.27, 4.81], "Al5": [3.82, 8.8, 1.04], "Al6": [1.55, 2.89, 6.32], "Al7": [9.18, 9.46, 0.87], "Al8": [4.74, 8.93, 8.48], "Al9": [1.46, 7.59, 5.53], "Al10": [5.71, 5.03, 8.74], "Al11": [4.79, 2.95, 6.31], "Al12": [0.52, 2.79, 3.82], "Al13": [7.01, 4.79, 1.19], "Al14": [9.42, 7.19, 7.05], "Al15": [5.37, 8.27, 4.06], "Al16": [2.75, 3.85, 2.06], "Al17": [10.48, 10.25, 8.64], "Al18": [10.44, 5.08, 5.86], "Al19": [2.83, 6.94, 2.74], "Al20": [4.54, 10.47, 5.92], "Al21": [7.46, 10.22, 8.78], "Al22": [10.41, 4.63, 1.31], "Al23": [8.62, 9.51, 6.16], "Al24": [3.4, 6.16, 10.21], "Al25": [3.14, 4.82, 4.74], "Al26": [3.12, 3.59, 9.37], "Al27": [5.78, 2.25, 10.0], "Al28": [2.93, 1.21, 8.31], "Al29": [8.92, 5.18, 9.27], "Al30": [6.13, 7.31, 6.44], "Al31": [6.01, 5.14, 3.85], "Al32": [3.06, 6.56, 7.48], "Al33": [6.32, 10.14, 1.97], "Al34": [1.05, 0.19, 1.58], "Al35": [1.97, 8.87, 8.66], "Al36": [7.49, 4.44, 6.65], "Al37": [0.41, 7.01, 9.93], "Al38": [7.26, 1.35, 5.45], "Al39": [3.32, 0.72, 3.01], "Al40": [8.61, 3.69, 3.66], "Al41": [7.81, 7.52, 2.64], "Al42": [0.09, 2.44, 9.64], "Al43": [0.0, 8.19, 3.4], "O44": [5.49, 1.46, 5.67], "O45": [1.37, 1.04, 3.14], "O46": [6.76, 8.82, 3.2], "O47": [6.01, 1.39, 1.1], "O48": [0.59, 1.65, 5.54], "O49": [2.71, 6.13, 5.79], "O50": [1.42, 7.17, 3.69], "O51": [3.29, 5.27, 3.04], "O52": [8.05, 2.66, 6.27], "O53": [7.42, 4.56, 4.71], "O54": [8.45, 0.11, 4.7], "O55": [7.04, 1.45, 9.08], "O56": [8.14, 3.91, 8.41], "O57": [0.55, 8.76, 9.71], "O58": [2.18, 8.19, 7.05], "O59": [5.66, 6.67, 4.78], "O60": [8.12, 8.06, 0.96], "O61": [2.06, 6.72, 9.09], "O62": [5.58, 8.93, 0.88], "O63": [3.78, 5.03, 8.49], "O64": [10.69, 9.37, 1.88], "O65": [9.83, 6.63, 8.74], "O66": [9.94, 9.14, 7.24], "O67": [5.09, 0.41, 3.1], "O68": [5.96, 3.98, 10.24], "O69": [1.73, 2.61, 9.02], "O70": [7.2, 2.04, 3.66], "O71": [0.63, 9.15, 4.82], "O72": [3.06, 0.19, 4.79], "O73": [4.6, 7.49, 7.51], "O74": [3.69, 2.42, 2.53], "O75": [8.96, 9.92, 9.63], "O76": [0.31, 1.04, 0.32], "O77": [3.44, 9.02, 9.66], "O78": [9.87, 1.58, 8.32], "O79": [6.56, 5.89, 7.41], "O80": [1.49, 0.12, 8.21], "O81": [6.68, 6.2, 2.35], "O82": [2.82, 10.17, 1.64], "O83": [3.09, 4.43, 0.42], "O84": [3.17, 2.38, 6.88], "O85": [5.46, 9.03, 5.64], "O86": [3.96, 8.22, 3.06], "O87": [7.87, 7.94, 6.38], "O88": [8.11, 0.08, 1.75], "O89": [8.69, 4.37, 1.95], "O90": [10.12, 4.03, 10.1], "O91": [0.2, 6.18, 1.0], "O92": [7.58, 5.92, 10.23], "O93": [5.14, 6.53, 10.01], "O94": [4.21, 10.43, 7.67], "O95": [2.98, 7.2, 1.03], "O96": [8.94, 5.47, 6.64], "O97": [10.19, 4.22, 4.36], "O98": [4.72, 4.14, 5.0], "O99": [0.75, 4.2, 7.04], "O100": [7.59, 0.22, 7.0], "O101": [0.03, 6.78, 6.06], "O102": [9.26, 7.51, 3.5], "O103": [5.93, 3.94, 2.46], "O104": [5.82, 3.59, 7.51], "O105": [4.11, 2.1, 9.4], "O106": [0.99, 3.67, 2.22], "O107": [6.44, 8.82, 8.99], "O108": [2.01, 3.51, 4.68], "O109": [9.7, 2.19, 3.15], "Rh110": [8.54, 0.95, 3.16]}}, "gap_in_hse06_ev": 5.31, "gap_in_r2scan_ev": 4.22, "levels": [{"charges": "+1/0", "above_valence_edge_in_hse06_ev": 1.33, "below_conduction_edge_in_hse06_ev": 3.98, "above_valence_edge_in_r2scan_ev": 0.64}, {"charges": "0/−1", "above_valence_edge_in_hse06_ev": 2.52, "below_conduction_edge_in_hse06_ev": 2.79, "above_valence_edge_in_r2scan_ev": 1.91}, {"charges": "−1/−2", "above_valence_edge_in_hse06_ev": 3.75, "below_conduction_edge_in_hse06_ev": 1.56, "above_valence_edge_in_r2scan_ev": 2.89}], "vertical_levels": [{"from_charge": "+1", "to_charge": "0", "above_valence_edge_in_hse06_ev": 2.69, "below_conduction_edge_in_hse06_ev": 2.62}, {"from_charge": "0", "to_charge": "+1", "above_valence_edge_in_hse06_ev": -0.2, "below_conduction_edge_in_hse06_ev": 5.51, "notes_on_hse06": ["Here it lies within the valence band."]}, {"from_charge": "0", "to_charge": "−1", "above_valence_edge_in_hse06_ev": 3.83, "below_conduction_edge_in_hse06_ev": 1.48}, {"from_charge": "−1", "to_charge": "0", "above_valence_edge_in_hse06_ev": 1.26, "below_conduction_edge_in_hse06_ev": 4.05}, {"from_charge": "−1", "to_charge": "−2", "above_valence_edge_in_hse06_ev": 5.44, "below_conduction_edge_in_hse06_ev": -0.13, "notes_on_hse06": ["Here it lies within the conduction band."]}, {"from_charge": "−2", "to_charge": "−1", "above_valence_edge_in_hse06_ev": 2.27, "below_conduction_edge_in_hse06_ev": 3.05}], "u_by_charge_in_hse06_ev": {"0": 1.19, "−1": 1.24}, "states_in_hse06": [{"charge": "+1", "unpaired_electrons": 1, "carriers": "on or beside the defect", "lowest_of_the_charges_tried_at_fermi_levels": "below 1.33 eV", "formation_energy_in_r2scan_ev": 7.56, "correction_included_in_hse06_ev": 0.39, "bonds_of_the_added_Rh": "O at 1.83, O at 1.88, O at 1.89, O at 1.95 Å", "atoms_with_most_spin": [{"atom": "Rh110", "spin": 0.59}, {"atom": "O109", "spin": 0.16, "from_the_added_atom_angstrom": 1.8, "bonds": "Rh at 1.83, Al at 1.93, Al at 1.94 Å"}, {"atom": "O88", "spin": 0.15, "from_the_added_atom_angstrom": 1.9, "bonds": "Al at 1.79, Al at 1.88, Rh at 1.89 Å"}, {"atom": "O54", "spin": 0.11, "from_the_added_atom_angstrom": 1.9, "bonds": "Al at 1.74, Al at 1.85, Rh at 1.88 Å"}], "other_minima": [{"uncorrected_energy_over_this_in_hse06_ev": 0.87, "unpaired_electrons": 3}], "unpaired_electrons_tried_in_either_method": [1, 3, 5], "starts": {"HSE06": 2, "r²SCAN": 20}, "largest_force_ev_per_angstrom": 0.025, "relaxed_positions_of_atoms_that_moved_over_0.15_angstrom": {"Al1": [5.46, 2.23, 2.45], "Al15": [5.52, 8.38, 4.0], "Al27": [5.69, 2.37, 9.77], "Al33": [6.29, 10.27, 1.78], "Al36": [7.62, 4.48, 6.56], "Al40": [8.56, 3.55, 3.59], "O46": [6.96, 9.03, 3.15], "O47": [5.89, 1.46, 0.93], "O52": [7.92, 2.68, 6.35], "O54": [8.62, 0.21, 4.94], "O59": [5.79, 6.75, 4.71], "O64": [10.52, 9.51, 2.02], "O70": [7.35, 1.89, 3.66], "O79": [6.43, 5.68, 7.26], "O88": [8.04, 0.2, 1.32], "O97": [10.15, 4.07, 4.32], "O98": [4.77, 4.18, 5.17], "O104": [5.58, 3.33, 7.93], "O105": [3.94, 2.06, 9.49], "O109": [9.66, 2.05, 3.07], "Rh110": [8.63, 0.53, 3.09]}}, {"charge": "0", "unpaired_electrons": 2, "carriers": "on or beside the defect", "lowest_of_the_charges_tried_at_fermi_levels": "above 1.33 eV and below 2.52 eV", "formation_energy_in_r2scan_ev": 8.2, "bonds_of_the_added_Rh": "O at 1.89, O at 1.91, O at 1.92, O at 2.25, O at 2.40 Å", "atoms_with_most_spin": [{"atom": "Rh110", "spin": 1.38}, {"atom": "O70", "spin": 0.16, "from_the_added_atom_angstrom": 2.2, "bonds": "Al at 1.86, Al at 1.91, Al at 1.99, Rh at 2.25 Å"}, {"atom": "O109", "spin": 0.16, "from_the_added_atom_angstrom": 1.9, "bonds": "Al at 1.88, Al at 1.91, Rh at 1.91 Å"}, {"atom": "O88", "spin": 0.13, "from_the_added_atom_angstrom": 1.9, "bonds": "Al at 1.77, Al at 1.87, Rh at 1.92 Å"}], "other_minima": [{"uncorrected_energy_over_this_in_hse06_ev": 0.17, "unpaired_electrons": 2}], "unpaired_electrons_tried_in_either_method": [0, 2, 4], "starts": {"HSE06": 2, "r²SCAN": 13}, "largest_force_ev_per_angstrom": 0.025, "relaxed_positions_of_atoms_that_moved_over_0.15_angstrom": {"Al7": [9.28, 9.42, 0.73], "Al11": [4.76, 2.95, 6.48], "Al15": [5.54, 8.48, 3.99], "Al19": [2.97, 6.94, 2.8], "Al23": [8.52, 9.53, 6.36], "Al27": [5.7, 2.38, 9.86], "Al33": [6.33, 10.31, 1.79], "Al36": [7.6, 4.51, 6.54], "Al40": [8.51, 3.52, 3.6], "O46": [7.04, 9.05, 3.16], "O47": [5.91, 1.52, 1.04], "O52": [7.88, 2.72, 6.31], "O54": [8.45, 0.21, 4.98], "O59": [5.78, 6.81, 4.7], "O79": [6.41, 5.7, 7.25], "O88": [8.08, 0.16, 1.27], "O97": [10.11, 4.09, 4.32], "O98": [4.75, 4.19, 5.22], "O100": [7.52, 0.28, 7.14], "O104": [5.57, 3.33, 7.95], "O105": [3.96, 2.06, 9.53], "O109": [9.6, 2.03, 3.15], "Rh110": [8.54, 0.44, 3.11]}}, {"charge": "−1", "unpaired_electrons": 1, "carriers": "on or beside the defect", "lowest_of_the_charges_tried_at_fermi_levels": "above 2.52 eV and below 3.75 eV", "formation_energy_in_r2scan_ev": 10.12, "correction_included_in_hse06_ev": 0.06, "bonds_of_the_added_Rh": "O at 1.94, O at 2.04, O at 2.07, O at 2.24, O at 2.31 Å", "atoms_with_most_spin": [{"atom": "Rh110", "spin": 0.8}, {"atom": "O70", "spin": 0.11, "from_the_added_atom_angstrom": 2.3, "bonds": "Al at 1.80, Al at 1.86, Al at 1.99, Rh at 2.31 Å"}], "other_minima": [{"uncorrected_energy_over_this_in_hse06_ev": 0.12, "unpaired_electrons": 3}], "unpaired_electrons_tried_in_either_method": [1, 3], "starts": {"HSE06": 2, "r²SCAN": 14}, "largest_force_ev_per_angstrom": 0.043, "relaxed_positions_of_atoms_that_moved_over_0.15_angstrom": {"Al11": [4.78, 2.94, 6.48], "Al12": [0.41, 2.68, 3.81], "Al15": [5.54, 8.49, 3.99], "Al21": [7.46, 10.32, 9.08], "Al23": [8.48, 9.59, 6.45], "Al27": [5.68, 2.39, 9.87], "Al33": [6.33, 10.33, 1.79], "Al36": [7.62, 4.51, 6.52], "Al38": [7.17, 1.47, 5.32], "Al40": [8.53, 3.48, 3.57], "O46": [7.04, 9.03, 3.18], "O47": [5.82, 1.52, 1.04], "O52": [7.85, 2.72, 6.28], "O54": [8.42, 0.25, 5.06], "O55": [7.1, 1.56, 9.29], "O59": [5.8, 6.81, 4.69], "O75": [9.04, 9.8, 9.55], "O79": [6.41, 5.69, 7.24], "O87": [7.82, 7.96, 6.56], "O88": [7.98, 0.15, 1.14], "O96": [8.97, 5.58, 6.52], "O98": [4.75, 4.18, 5.21], "O100": [7.57, 0.32, 7.31], "O104": [5.57, 3.33, 7.96], "O105": [3.94, 2.07, 9.52], "O109": [9.58, 2.01, 3.18], "Rh110": [8.41, 0.3, 3.13]}}, {"charge": "−2", "unpaired_electrons": 0, "carriers": "on or beside the defect", "lowest_of_the_charges_tried_at_fermi_levels": "above 3.75 eV", "formation_energy_in_r2scan_ev": 13.01, "correction_included_in_hse06_ev": 0.51, "bonds_of_the_added_Rh": "O at 1.99, O at 2.12, O at 2.13, O at 2.16 Å", "other_minima": [{"uncorrected_energy_over_this_in_hse06_ev": 0.32, "unpaired_electrons": 2}], "unpaired_electrons_tried_in_either_method": [0, 2, 4], "starts": {"HSE06": 2, "r²SCAN": 15}, "largest_force_ev_per_angstrom": 0.032, "relaxed_positions_of_atoms_that_moved_over_0.15_angstrom": {"Al1": [5.52, 2.53, 2.53], "Al3": [8.14, 2.14, 7.9], "Al11": [4.76, 2.91, 6.48], "Al12": [0.34, 2.66, 3.8], "Al15": [5.48, 8.65, 3.93], "Al18": [10.41, 5.12, 5.71], "Al21": [7.56, 10.39, 9.34], "Al23": [8.38, 9.63, 6.49], "Al27": [5.67, 2.39, 9.87], "Al31": [6.16, 5.4, 3.71], "Al33": [6.31, 10.35, 1.84], "Al36": [7.59, 4.51, 6.45], "Al38": [7.1, 1.52, 5.13], "Al40": [8.49, 3.49, 3.52], "Al41": [8.0, 7.59, 2.61], "O46": [7.07, 8.98, 3.18], "O47": [5.74, 1.55, 1.09], "O52": [7.8, 2.71, 6.21], "O53": [7.47, 4.66, 4.57], "O54": [8.22, 0.19, 5.01], "O55": [7.14, 1.65, 9.35], "O56": [8.12, 3.94, 8.21], "O59": [5.78, 6.88, 4.63], "O60": [8.29, 7.98, 0.93], "O64": [10.85, 9.26, 1.81], "O67": [5.05, 0.09, 3.13], "O70": [6.92, 2.34, 3.6], "O75": [9.17, 9.82, 9.64], "O79": [6.36, 5.67, 7.17], "O81": [6.8, 6.36, 2.22], "O87": [7.78, 7.97, 6.57], "O88": [7.85, 0.08, 0.96], "O96": [8.94, 5.6, 6.48], "O97": [10.08, 4.13, 4.29], "O98": [4.69, 4.13, 5.25], "O100": [7.63, 0.32, 7.49], "O102": [9.42, 7.33, 3.48], "O103": [5.78, 4.25, 2.38], "O104": [5.55, 3.29, 7.96], "O105": [3.93, 2.07, 9.54], "O107": [6.49, 8.95, 9.2], "O109": [9.5, 2.0, 3.18], "Rh110": [8.37, 0.17, 3.03]}}]}